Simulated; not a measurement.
{"formula": "KAgUCl6", "space_group": "P-31c", "property": "orbital make-up of the electronic states", "method": {"name": "r²SCAN+U (U = 1 eV on uranium), with Löwdin's projections of the states", "program": "dft", "known_error": "We haven't tested it with a U on an f shell, and without a U another choice of orbitals often changes a share by 10 to 60% of itself, and typically moves a centre by 0.1 eV, or by 0.3 for an early metal's d and 0.7 for a metal's p."}, "notes": ["The DFT code projects the states on free atoms' orbitals, made orthogonal by Löwdin's method, and our own script averages over energy, so counts and shares are approximate.", "A shell's centre is the mean energy of the middle 80% of its filled states, over all its element's atoms, and its marks are the means around their 10% and 90% points. Its count includes its share of the bonds, so a formally empty shell has one too.", "Energies are from the valence-band top, and states are counted down to −12 eV, or −17 for K 3p, U 6d and Cl 3p. A shell may have gaps between its marks, so its centre is a mean and needn't be a level. Weight in a distant band can pull a mark far out, and the centre too.", "The U lowers the filled states of the shell that it acts on and raises the empty ones, so these figures depend on its size.", "In reality the 5f states of U are much changed by spin–orbit coupling and by correlation, which are left out, so their figures are only a rough guide.", "The shares of the highest filled and the lowest empty state are means over any states that are degenerate with them. Those within 0.3 eV can differ, since a flatter band nearby can outweigh that state.", "The rest of the states lies in shells that aren't named, such as most elements' outer s, or in no orbital, as between the atoms. Most metals' empty p shells aren't projected on, so their neighbours' counts and shares take in part of that weight.", "The d shell of U is wide enough to take in part of the neighbours' states, so its weight in the filled states can be too high.", "The remaining notes are on the crystal's structure and ground state.", "The ground state's moments on uranium are the spins alone, without the orbital moments that spin–orbit coupling brings. The real moments on uranium, and their order, may be quite different, or they may vanish.", "In our tests on UO₂, CeO₂ and CeF₃, the gap in r²SCAN+U was about 1 to 3 eV too narrow (against the measured gaps in Chen and Kaltsoyannis, J. Phys. Chem. C 126, 11426, 2022; Lukens et al., Chemical Science, 2023; and Itoh et al., Journal of Luminescence, 2009).", "With spin–orbit coupling a gap in r²SCAN+U is usually too narrow, so it needn't be nearer the real one than the gap without.", "r²SCAN+U can choose the wrong magnetic order, or give one to a crystal that really has none."], "caution": "The crystal's structure or ground state is in some doubt; see the notes after the results.", "values": {"filled_shells": {"K 3p": {"electrons_per_atom": 6.0, "centre_eV": -12.39, "lower_mark_eV": -12.4, "upper_mark_eV": -12.3}, "Ag 4d": {"electrons_per_atom": 9.9, "centre_eV": -1.61, "lower_mark_eV": -3.2, "upper_mark_eV": -0.3}, "U 6d": {"electrons_per_atom": 2.1, "centre_eV": null, "lower_mark_eV": null, "upper_mark_eV": -2.4}, "U 5f": {"electrons_per_atom": 2.8, "centre_eV": -0.77, "lower_mark_eV": -2.5, "upper_mark_eV": 0.0}, "Cl 3p": {"electrons_per_atom": 5.4, "centre_eV": -2.54, "lower_mark_eV": -3.6, "upper_mark_eV": -1.3}}, "shares_within_0.3_eV_of_the_valence_band_top_percent": {"U 5f": 47, "Cl 3p": 27, "Ag 4d": 25, "the rest": 1}, "shares_within_0.3_eV_of_the_conduction_band_bottom_percent": {"U 5f": 86, "Cl 3p": 12, "the rest": 2}, "shares_of_the_highest_filled_state_percent": {"U 5f": 64, "Cl 3p": 24, "Ag 4d": 11, "the rest": 1}, "shares_of_the_lowest_empty_state_percent": {"U 5f": 87, "Cl 3p": 10, "the rest": 3}, "other_spins_edge_below_the_valence_band_top_eV": 0.26, "other_spins_edge_above_the_conduction_band_bottom_eV": 0.9, "top_and_bottom_have_opposite_spins": false}, "structure": {"cell": {"a": 6.88, "c": 13.974}, "sites": [["K", "2b", 0, 0, 0], ["Ag", "2c", "1/3", "2/3", 0.25], ["U", "2d", "2/3", "1/3", 0.25], ["Cl", "12i", 0.0135, 0.3655, 0.6387]], "relaxed_in": "r²SCAN+U (U = 1 eV on uranium)", "starting_structure": "a calculated one from the Alexandria database"}, "ground_state": {"method": "r²SCAN+U", "program": "dft", "energy_above_hull_meV_per_atom": 2, "magnetic_order": "ferromagnetic", "kind_of_order_is_decided_in_this_method": false}, "notes_on_the_results": {"notes": ["Part of U 6d lies far down, among the s bands, which pull its lower mark down to −14.8 eV, and can pull its centre too, which comes out at −5.35 eV, so neither is given as a value.", "The highest energy at which K 3p holds most of the states is −12.33 eV, and the next band begins 8.50 eV above that.", "The remaining notes are on the crystal's structure and ground state.", "The magnetic order is undecided, since the lowest states are too close to rank with confidence.", "The electrons with a U may settle in several states, and this is the lowest that a search found in this cell."]}, "run_times": {"this_property": ["r²SCAN+U single point with density of states (18 atoms, 75 k-points, 400-point k-mesh for the density of states, spin-polarised): 37 s on 16 vCPUs (AMD EPYC)."]}}